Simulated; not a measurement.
{"formula": "TiRuPdAl", "space_group": "P4mm", "property": "optical response and colour of a metal", "method": {"name": "r²SCAN", "program": "dft", "known_error": "In our tests on 21 metals, its reflectance near 633 nm missed the measured one by 4 percentage points in the median, but by 19 to 28 in copper, TiN and AuAl₂, and in an earlier test by 38 in VN."}, "notes": ["The spectrum is that of independent particles, without local fields or spin–orbit coupling. The free electrons' damping isn't calculated, but taken as 0.1 eV. The transitions between bands are smeared by 0.1 eV, and their lifetimes, which would smooth peaks and dips, are left out.", "A reflectance is a flat surface's at normal incidence, and the colour is that of its mirror reflection in daylight. They and ε are means over polarisations. The film is free-standing and has that mean ε, and the sunlight is AM1.5G. The sphere is far smaller than the wavelength, and a value for a range is a mean over photon energy. The dip is the lowest clear local minimum from 390 to 750 nm, and its place is only rough.", "The lowest plasmon is taken as the first energy at which ε₁ rises through zero with an ε₂ under 2, or under 5 if that zero is sharp. The strongest peak of energy loss can lie far higher. Over 8 eV ε₁ often grazes zero, so the plasmon can be many eV wide, and another zero could have counted. Its energy hasn't been tested against measurement."], "structure": {"cell": {"a": 3.12, "c": 5.911}, "sites": [["Ti", "1a", 0, 0, 0], ["Ru", "1b", 0.5, 0.5, 0.2322], ["Pd", "1b", 0.5, 0.5, 0.7294], ["Al", "1a", 0, 0, 0.4857]], "relaxed_in": "r²SCAN", "starting_structure": "a calculated one from the Alexandria database"}, "values": {"unscreened_plasma_energy_of_free_electrons_eV": 3.48, "least_unscreened_plasma_energy_over_polarisations_eV": 1.51, "polarisation_of_plasmon_and_onset": "across c", "lowest_plasmon_eV": 17.42, "interband_onset_eV": null, "reflectance_percent": {"450 nm": 50, "550 nm": 47, "633 nm": 50, "650 nm": 50}, "permittivity_at_633_nm": {"ε1": 8.7, "ε2": 19}, "dip_in_reflectance": {"wavelength_nm": 540, "reflectance_percent": 47}, "interband_ε2": {"0.5 eV": 42, "0.75 eV": 19, "1 eV": 12, "1.25 eV": 16, "1.5 eV": 24, "2 eV": 19, "3 eV": 23, "5 eV": 12}, "colour_CIELAB": {"L*": 75, "a*": 3, "b*": -2, "C*": 3}, "sunlight_absorbed_by_an_opaque_piece_percent": 48, "daylight_through_a_10_nm_film_percent": 23, "width_of_hyperbolic_range_eV": 0.0, "absorption_of_a_small_sphere_in_water_um2_per_um3": {"400 to 700 nm": 9.1, "700 to 1350 nm": 4.7}, "mean_interband_ε2_from_800_to_2500_nm": 20}, "ground_state": {"method": "r²SCAN", "program": "dft", "energy_above_hull_meV_per_atom": 77, "magnetic_order": "none"}, "notes_on_the_results": {"notes": ["The free electrons' plasma energy is 3.48 eV (4.1 across c and 1.5 along c). The plasmon is given for light polarised across c, where the crystal conducts best. That polarisation's ε₁ first rises through zero at 1.06 eV, but with an ε₂ of 14 that is too damped to count as a plasmon. The lowest zero that is sharp, or has little loss, is the plasmon at 17.42 eV.", "Up to 8 eV, the mean ε₂ of the transitions between bands has local peaks of 28 at 1.6 eV and 23 at 3.0 eV. For light polarised across c, the ε₂ of the transitions between bands is already over 1 at 0.3 eV, the lowest energy that is looked at, so no onset is given. A clear window, in which it stays under 1 just above the plasmon, is looked for only where the plasmon lies under 5 eV.", "At 633 nm, by axis, ε is 14 + 17i across c and −1.7 + 24i along c. Depending on the polarisation, it reflects 46% across c and 58% along c, a contrast of 12 points.", "Between 0.5 and 5 eV, a small sphere of it in water absorbs with its most prominent peak at 1.06 eV, where its cross-section for each volume is 5.4 μm² per μm³ and ε is 0.22 + 14i for the polarisation that absorbs most. By 5 eV that cross-section has risen further, to 46. The sphere's plasmon needs ε₁ near −3.5 and a small ε₂.", "From 0.3 eV, the lowest energy that is looked at, to 1.05 eV, ε₁ is negative for one polarisation and positive for another, and that is the widest of several such stretches. But to count as hyperbolic it has to be larger in size than ε₂ in both, and no such range is 0.05 eV wide. Within that stretch it comes nearest at 0.60 eV, where ε is −41 + 43i across c and 20 + 20i along c."]}, "run_times": {"this_property": ["r²SCAN single point with independent-particle optics (4 atoms, 980 k-points, 245-point k-mesh for the optics, 60 bands, k·p interpolation between the k-points): 62 s on 4 vCPUs (Intel Xeon)."]}}